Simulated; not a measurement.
{"formula": "Y3Mg3RhCuGa", "space_group": "P-6", "property": "relaxed structure and formation energy", "method": {"name": "r²SCAN", "program": "dft", "known_error": "On alloys and other crystals with few anions or none in our tests, it missed measured formation enthalpies by 0.05 eV per atom and volumes by 1.5% on average. Its competing phases and elements may have used any of our builds. Put on one zero, their energies agreed within 0.13 meV per atom in nine of ten, but about one magnetic run in fifty ended in another state."}, "notes": ["A learned potential took the relaxation's first steps, and DFT finished it. No distortion of lower symmetry was looked for, except any that an order of spins or orbitals brings, so the crystal may be unstable against one.", "The hull is built from a list of measured and predicted phases of these elements, in the same method. Most of those were relaxed by a learned potential and then loosely by DFT, which in a few left the potential's cell as it was.", "In our tests the cohesive energies of 22 transition metals missed by 0.4 eV per atom on average, and a compound carries its elements' errors in proportion.", "The states at the Fermi level are averaged over about 0.1 eV.", "Our list of phases has no other structure of this formula, so none was compared."], "values": {"formation_energy_eV_per_atom": -0.48, "energy_above_hull_meV_per_atom": 17, "cohesive_energy_eV_per_atom": 3.78, "band_gap_eV": 0.0, "states_at_fermi_level_per_eV_per_atom": 0.73, "unenhanced_sommerfeld_coefficient_mJ_per_K2_per_mol_of_atoms": 1.72, "density_g_per_cm3": 4.93, "volume_Å3_per_atom": 21.55, "magnetic_order": "none", "dimensions_of_bonding": 3, "is_polar": false, "nearest_neighbours_Å": {"Mg–Cu": 2.69, "Mg–Ga": 2.89, "Y–Rh": 2.92}, "neighbours": {"Y": "2 Rh at 2.92 Å, 2 Ga at 3.10 Å, 1 Cu at 3.13 Å and 6 Mg (2 at 3.25, 2 at 3.33 and 2 at 3.39 Å)", "Mg": "2 Cu at 2.69 Å, 1 Ga at 2.89 Å, 1 Rh at 2.94 Å, 2 Mg at 3.16 Å and 6 Y (2 at 3.25, 2 at 3.33 and 2 at 3.39 Å)", "Rh": "6 Y at 2.92 Å and 3 Mg at 2.94 Å", "Cu": "6 Mg at 2.69 Å and 3 Y at 3.13 Å", "Ga": "3 Mg at 2.89 Å and 6 Y at 3.10 Å"}, "shortest_distances_of_other_pairs_Å": {"Y–Y": 3.72, "Rh–Rh": 3.95, "Cu–Cu": 3.95, "Ga–Ga": 3.95}, "lowest_mixture_of_other_formulas": [{"formula": "Y3Mg3CuGa2", "space_group": "P-62m", "share_of_atoms": 0.5, "formation_energy_eV_per_atom": -0.483, "structure_is_from": "OQMD"}, {"formula": "YMgRh", "space_group": "Pnma", "share_of_atoms": 0.333, "formation_energy_eV_per_atom": -0.664, "structure_is_by_analogy": true}, {"formula": "Y2MgCu2", "space_group": "P4/mbm", "share_of_atoms": 0.106, "formation_energy_eV_per_atom": -0.232, "structure_is_from": "the Materials Project"}, {"formula": "Y5Mg13Cu5", "space_group": "Cmcm", "share_of_atoms": 0.061, "formation_energy_eV_per_atom": -0.157, "structure_is_from": "the Materials Project"}], "energy_above_that_mixture_meV_per_atom": 17}, "structure": {"cell": {"a": 7.534, "c": 3.945}, "sites": [["Y", "3j", 0.3145, 0.0722, 0], ["Mg", "3k", 0.0887, 0.6614, 0.5], ["Rh", "1b", 0, 0, 0.5], ["Cu", "1c", "1/3", "2/3", 0], ["Ga", "1f", "2/3", "1/3", 0.5]], "relaxed_in": "r²SCAN", "before_relaxation": {"source": "a calculated one from the Open Quantum Materials Database", "space_group": "P-6", "cell": {"a": 7.573, "c": 3.935}, "sites": [["Y", "3j", 0.3155, 0.0724, 0], ["Mg", "3k", 0.0895, 0.665, 0.5], ["Rh", "1b", 0, 0, 0.5], ["Cu", "1c", "1/3", "2/3", 0], ["Ga", "1f", "2/3", "1/3", 0.5]]}}, "notes_on_the_results": {"notes": ["The formation energy is relative to hcp Y (ferromagnetic in r²SCAN, unlike the real metal; the moments lower that metal by about 40 meV per Y atom), hcp Mg, fcc Rh, fcc Cu and α-Ga.", "No lower state came from starting with parallel or opposed spins. The first, coarse run had moments, which died in the relaxation."]}, "run_times": {"relaxation_and_ground_state": ["The learned potential PET-MAD, first guess at the structure, which DFT may not use (9 atoms): 12 s on 4 vCPUs (AMD EPYC).", "r²SCAN single point, 8 runs (9 atoms): from 11 s (225 k-points, light settings) to 26 s (637 k-points) on 4 vCPUs (AMD EPYC), summing to 2.4 min.", "r²SCAN single point, 5 runs (spin-polarised, light settings): from 13 s (9 atoms, 225 k-points) to 57 s (18 atoms, 162 k-points) on 16 vCPUs (AMD EPYC), summing to 2.7 min.", "r²SCAN relaxation, 3 runs (9 atoms): from 19 s (250 k-points, spin-polarised, 5 steps) to 25 s (637 k-points, 7 steps) on 16 vCPUs (AMD EPYC), summing to 66 s.", "r²SCAN single point with band energies (9 atoms, 270 k-points, bands at 152 k-points): 14 s on 16 vCPUs (AMD EPYC).", "Together these used 75 vCPU-minutes."]}}